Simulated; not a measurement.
{"formula": "K3P", "space_group": "P6_3/mmc", "property": "surface energy and band edges", "of": {"face": "(0 0 0 1)", "termination": "K, with KP at 1.68 Å beneath it as cut"}, "method": {"name": "r²SCAN+rVV10 on a slab, with HSE06 for the band edges that are marked so", "program": "dft", "known_error": "In our tests on ten faces, ionisation energies were on average 0.4 eV off in HSE06 and 0.8 in r²SCAN, and up to 1.1 and 1.7 too low (MgO), and seven faces' affinities 0.3 and 0.4 eV off on average, and up to 0.9 and 1.2; the surface energy is untested."}, "notes": ["The cut breaks 7.3 K–P (3.30 Å) bonds per nm², for the two new faces together.", "The slab is bare and stoichiometric. A learned potential (PET-OMat) chose its cut and starting positions, from which r²SCAN+rVV10 relaxed it, with its middle held. A reconstruction may have been missed."], "caution": "The crystal's structure or ground state is in some doubt; see the notes after the results.", "values": {"surface_energy_J_per_m2": 0.29, "ionisation_energy_eV": 2.16, "electron_affinity_eV": 1.57, "ionisation_energy_hse06_eV": 2.28, "electron_affinity_hse06_eV": 1.4, "gap_at_face_eV": 0.59, "tensile_surface_stress_averaged_over_directions_N_per_m": 0.6, "outer_atoms_move_out_from_slab_middle_A": {"K": 0.03}}, "structure": {"cell": {"a": 5.636, "c": 9.96}, "sites": [["K", "2b", 0, 0, 0.25], ["K", "4f", "1/3", "2/3", 0.5814], ["P", "2c", "1/3", "2/3", 0.25]], "relaxed_in": "r²SCAN+rVV10", "starting_structure": "a calculated one from the Materials Project", "slab": {"atoms": 24, "thickness_A": 29.9, "surface_cell": {"a": 5.64, "b": 5.64, "gamma": 120.0}}}, "ground_state": {"method": "r²SCAN+rVV10", "program": "dft", "energy_above_hull_meV_per_atom": 0, "magnetic_order": "none"}, "notes_on_the_results": {"notes": ["The remaining notes are on the crystal's structure and ground state.", "At its size, the gap in r²SCAN+rVV10 is typically 20 to 40% too narrow, by our tests, and can be under half the real one."]}, "run_times": {"this_property": ["The learned potential PET-OMat, first guess at the structure, which DFT may not use (8 atoms): 8 s on 4 vCPUs (AMD EPYC).", "The learned potential PET-OMat, screening and relaxations of candidate slabs, 3 runs (at most 128 atoms): from 39 s (1 face) to 6.0 min (13 faces) on 16 vCPUs (AMD EPYC), summing to 7.6 min.", "r²SCAN+rVV10 relaxation in a fixed cell, 6 runs (cell with vacuum): from 10 s (16 atoms, 16 k-points, 4 steps) to 44 s (40 atoms, 8 k-points, 6 steps) on 16 vCPUs (AMD EPYC), summing to 2.7 min.", "r²SCAN+rVV10 single point, 6 runs (cell with vacuum): from 7 s (24 atoms, 25 k-points) to 31 s (40 atoms, 15 k-points) on 16 vCPUs (AMD EPYC), summing to 99 s.", "r²SCAN+rVV10 single point, 6 runs: from 6 s (8 atoms, 100 k-points) to 23 s (24 atoms, 6 k-points, cell with vacuum) on 4 vCPUs (AMD EPYC), summing to 71 s.", "r²SCAN+rVV10 single point with band energies, 3 runs (cell with vacuum): from 14 s (24 atoms, 25 k-points, bands at 12 k-points) to 48 s (40 atoms, 15 k-points, bands at 18 k-points) on 16 vCPUs (AMD EPYC), summing to 1.8 min.", "r²SCAN+rVV10 single point with band energies (8 atoms, 75 k-points, bands at 1 k-point): 5 s on 4 vCPUs (AMD EPYC).", "HSE06 single point with band energies (8 atoms, 75 k-points, bands at 3 k-points): 16 s on 16 vCPUs (AMD EPYC).", "HSE06 single point, 3 runs (cell with vacuum): from 16 s (16 atoms, 9 k-points) to 61 s (24 atoms, 9 k-points) on 16 vCPUs (AMD EPYC), summing to 1.9 min.", "Together these used 4.3 vCPU-hours.", "These runs were for 3 cuts of its faces together."]}}